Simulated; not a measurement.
{"formula": "Eu3Rh2H12", "space_group": "P-3m1", "property": "magnetic ordering temperature, exchange couplings and magnons", "method": {"name": "r²SCAN+U (U = 5.4 eV on Eu) linear response, with a classical Monte Carlo", "program": "The DFT code and UppASD 6.0.2", "known_error": "It gave 0.5 to 2.9 times the measured one, and came within a quarter for none."}, "notes": ["The spins are turned slightly, with all the electrons free to relax, and the energy is mapped on E = −Σ J e·e over pairs of unit vectors, so a positive J favours parallel spins.", "The Curie–Weiss temperature is much rougher than an ordering temperature, and can have the wrong sign where couplings compete.", "A coupling's neighbours are the number of such pairs that an atom of its first site has, on average.", "With the same couplings, quantum spins S would have mean-field and Curie–Weiss temperatures (S + 1)/S times as large as these classical ones.", "The model leaves out the spins' dipolar energy, which matters where they order at a few kelvin.", "With a U the couplings and magnons may still be too strong. Classical spins order too low, which can hide that in the temperature.", "An element's sites are numbered as they come in the structure.", "The remaining notes are on the crystal's structure and ground state.", "r²SCAN can make the volume of a compound of divalent Eu 5% too small.", "r²SCAN puts europium's filled 4f states too high, so the real gap may be much wider than r²SCAN's.", "r²SCAN can choose the wrong magnetic order, or give one to a crystal that really has none."], "structure": {"cell": {"a": 5.063, "c": 8.431}, "sites": [["Eu", "1a", 0, 0, 0], ["Eu", "2d", "1/3", "2/3", 0.3628], ["Rh", "2d", "1/3", "2/3", 0.7517], ["H", "6i", 0.1775, 0.8225, 0.6377], ["H", "6i", 0.4852, 0.5148, 0.868]], "relaxed_in": "r²SCAN", "starting_structure": "a guess, made by putting other elements into another crystal's structure, and relaxing or resizing it with learned potentials"}, "values": {"curie_temperature_K": 18, "mean_field_temperature_K": 24, "curie_weiss_temperature_K": 23, "model_keeps_the_order": true, "magnon_bandwidth_meV": 3.2, "spin_wave_stiffness_meV_Å2": 5.4, "exchange_stiffness_pJ_per_m": 0.24, "mean_spins_with_what_they_induce_μB": {"Eu1": 7.0, "Eu2": 7.0}, "chief_couplings": [{"pair": "Eu2–Eu2", "distance_Å": 3.73, "neighbours": 3, "J_meV": 1.4}, {"pair": "Eu2–Eu2", "distance_Å": 5.06, "neighbours": 6, "J_meV": 0.11}, {"pair": "Eu1–Eu2", "distance_Å": 4.23, "neighbours": 6, "J_meV": 0.45}, {"pair": "Eu1–Eu2", "distance_Å": 6.12, "neighbours": 6, "J_meV": 0.13}, {"pair": "Eu1–Eu2", "distance_Å": 6.6, "neighbours": 6, "J_meV": 0.13}, {"pair": "Eu1–Eu1", "distance_Å": 5.06, "neighbours": 6, "J_meV": -0.04}]}, "ground_state": {"method": "r²SCAN", "program": "dft", "energy_above_hull_meV_per_atom": 0, "magnetic_order": "ferromagnetic"}, "notes_on_the_results": {"notes": ["Europium's couplings are weak, so they can be sensitive to the PAW data, to the U, and to the orbitals on which that acts, which here are orthogonalised pseudo-atomic ones.", "In this calculation it is an insulator.", "All of one atom's couplings add up to: Eu1 +3.98, Eu2 +6.93 meV. The model fades them out between 7 and 14 Å, and each sum is of the faded ones, though the chief couplings are given whole.", "In the model this order is stable against every small turn, so no spiral, canting or other order lies lower.", "The magnons are from linear spin-wave theory without anisotropy. Their stiffness is the geometric mean of three principal values that run from 5.0 to 6.4 meV Å².", "The response is on a k-mesh of 144 points, with a smearing of 0.05 eV."]}, "run_times": {"this_property": ["r²SCAN+U single point (17 atoms, 108 k-points, spin-polarised, light settings): 15 s on 4 vCPUs (Intel Xeon).", "r²SCAN+U single point with exchange couplings (17 atoms, 144 k-points, spin-polarised): 11 min on 4 vCPUs (Intel Xeon).", "UppASD, classical Heisenberg Monte Carlo temperature scan with the model's ground state and spin waves (3 spins and 294 couplings per cell, supercells of some thousands of spins): 87 s on 2 vCPUs (Intel Xeon).", "Together these used 49 vCPU-minutes."]}}